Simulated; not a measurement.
{"formula": "Ba5V3O12F", "space_group": "P6_3/m", "property": "point defect", "of": {"defect": "F vacancy"}, "method": {"name": "HSE06 supercell at one k-point, with the atoms held where r²SCAN left them after a search in PBEsol, and corrected for its size", "program": "VASP 6.6.1, with our DFT code for the band gap and the permittivities, and pydefect 0.10.1 for the correction", "known_error": "Seven anion vacancies' levels were 0.5 eV from measured ones on average."}, "notes": ["Charges from +1 to −1 were calculated, in a supercell of 84 atoms whose images lie 10.4 Å apart. There, at one mean-value k-point, away from Γ, VASP relaxed seven defect structures with PBEsol, and then, with r²SCAN, the best at each charge that the defect held. A relaxation stops, often at its first step in the second functional, once it is predicted to gain under 4 meV more in the first or 8 meV in the second, and that gain is counted. One that runs out of steps may have up to 50 meV left. The size correction (after Kumagai and Oba) uses a static permittivity of 10.0 to 10.6 by axis.", "Each charge's spin was chosen at a k-point that splits degenerate levels, and in PBEsol unless another came close there, so a higher one may be the true one.", "The remaining notes are on the crystal's structure and ground state.", "In our tests on thirteen oxides of pentavalent V, the gap in r²SCAN was from 13% narrower than the measured one to 30% wider, and more often wider."], "caution": "Some of these results are doubtful; see the notes after them.", "values": {"host_band_gap_eV": 5.68, "stable_charges": [1, 0, -1], "transition_levels": [{"charges": "+1/0", "above_valence_band_eV": 4.69, "below_conduction_band_eV": 0.99}, {"charges": "0/-1", "above_valence_band_eV": 5.56, "below_conduction_band_eV": 0.13}]}, "structure": {"cell": {"a": 10.448, "c": 7.871}, "sites": [["Ba", "4f", "1/3", "2/3", 0.0006], ["Ba", "6h", 0.0151, 0.2552, 0.25], ["V", "6h", 0.4015, 0.3677, 0.25], ["O", "6h", 0.1549, 0.6739, 0.25], ["O", "6h", 0.5339, 0.1249, 0.25], ["O", "12i", 0.0918, 0.3466, 0.5765], ["F", "2a", 0, 0, 0.25]], "relaxed_in": "r²SCAN", "starting_structure": "a calculated one from the Materials Cloud three-dimensional crystals database, as copied in the data set Massive Atomic Diversity"}, "ground_state": {"method": "r²SCAN", "program": "our DFT code", "energy_above_hull_meV_per_atom": 0, "magnetic_order": "none"}, "notes_on_the_results": {"notes": ["VASP then ran HSE06 on three of the defect's structures and on the perfect cell, with the atoms held. Those are the states that were stable in r²SCAN or might become so, and the hybrid hasn't tested any other charge. The valence-band top is the perfect cell's highest level, moved by r²SCAN's step from its k-point to the true top, and the gap of 5.7 eV is HSE06's by our DFT code.", "As the Fermi level rises through the gap, the defect's charge goes from +1 to 0, then −1. (+1/0) lies 4.69 eV above the valence-band top and 0.99 eV below the conduction-band bottom. (0/−1) lies 5.56 eV above the valence-band top and 0.13 eV below the conduction-band bottom.", "Counting from the valence-band top, the study from r²SCAN's energies, in the same gap, has (+1/0) at 4.55 eV; (0/−1) at 5.08 eV.", "At a charge of +1, its 3 nearest Ba (at first 2.59 Å away) move about 0.15 Å outwards. At a charge of 0, with one unpaired electron and 77% of the atoms' spin on three Ba and two V, its 3 nearest Ba (at first 2.59 Å away) move about 0.05 Å outwards. At a charge of −1, with two unpaired electrons and 65% of the atoms' spin on one V, its 3 nearest Ba (at first 2.59 Å away) move by under 0.05 Å on average.", "At a charge of −1, HSE06 leaves a force of 2.6 eV/Å, net of any in the perfect cell, on an atom, so that state might gain up to some tenths of an eV by relaxing.", "In the study in r²SCAN, the last electron at a charge of −1 is bound hardly more deeply, if at all, than one that traps itself in the perfect crystal, which gains 0.89 eV with its self-interaction avoided. So it may belong or pass to the host, and that charge may not be stable. In such a compound of V, HSE06's gap may be too wide as well as too narrow, and the levels' depths err with it."]}, "run_times": {"this_property": ["Our DFT code, r²SCAN single point (42 atoms, 3×3×3 k-mesh): 34 s on 4 vCPUs (Intel Xeon).", "Our DFT code, HSE06 single point with band energies (42 atoms, 12 k-points, bands at 2 k-points): 5.6 min on 16 vCPUs (Intel Xeon).", "Our DFT code, r²SCAN single point with band energies (42 atoms, 36 k-points, bands at 4 k-points): 8 s on 16 vCPUs (AMD EPYC).", "Our DFT code, r²SCAN DFPT Γ-point phonons, permittivity and Born charges with their ground state (42 atoms, 3×3×3 k-mesh, further k-points of its own for the field's response): 3.0 min on 16 vCPUs (AMD EPYC).", "pydefect, finite-size charge corrections, 8 runs: 2 to 3 s each on 4 vCPUs, summing to 21 s.", "Its runs, timed or not, include those on the perfect crystal, and the semilocal search for the defect's structures."]}}